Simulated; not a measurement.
{"series": "Atoms on a site of Hf, beside O on a site of S, in monolayer HfS₂", "what_changes": "what is put in", "about": "These values are gathered from the members' own records, and the series may have further members that aren't given here. A pair of members is compared in the methods that have both. The methods disagree on it if two put it in opposite orders, each by more than any stated margin, and it's otherwise too close to tell if one is within that margin. Signs are counted likewise. A percentage is null where the mean size is within the margin. Agreement between methods doesn't show that they're right.", "quantities": [{"quantity": "the neutral defect's formation energy, with every element from its own phase, in eV", "methods_and_checks": ["Plane-wave DFT, of single defects or pairs in free-standing monolayers, in cells of 72 to 252 sites at Γ, with no spin–orbit coupling. Each charge's lowest shape and spin was searched for, and charged cells are corrected to a lone defect. HSE06, r²SCAN+rVV10 and rev-vdW-DF2 are relaxed on their own lattices. The screened hybrid, whose exact exchange follows the sheet's screening, is a single point on HSE06's structure. X_Y is X on a site of Y, v a vacancy, ad an adatom and i an interstitial. The levels missed their lab check, by about 15% of the gap against 12 that were measured on substrates, and ordered those no better than chance. HSE06's type of doping was right in 24 of 26 cases. No formation energy was checked against a measurement."], "members": [{"member": "v_Hf–O_S", "HSE06": 5.3, "r²SCAN+rVV10": 5.26, "rev-vdW-DF2": 4.49}, {"member": "Ti_Hf–O_S", "HSE06": -1.12, "r²SCAN+rVV10": -1.36, "rev-vdW-DF2": -1.51}, {"member": "V_Hf–O_S", "note": "Its reservoir is a metal that HSE06 suits poorly.", "HSE06": 0.47, "r²SCAN+rVV10": 0.6, "rev-vdW-DF2": 0.48}, {"member": "Cr_Hf–O_S", "note": "Its reservoir is a metal that HSE06 suits poorly. A carrier spreads over the cell, so this value depends on the cell's size. In r²SCAN+rVV10 it moves by +0.17 eV from Γ to the zone's boundary.", "HSE06": 1.91, "r²SCAN+rVV10": 1.46, "rev-vdW-DF2": 1.48}, {"member": "Mn_Hf–O_S", "note": "Its reservoir is a metal that HSE06 suits poorly.", "HSE06": 1.85, "r²SCAN+rVV10": 1.3, "rev-vdW-DF2": 1.47}, {"member": "Fe_Hf–O_S", "note": "Its reservoir is a metal that HSE06 suits poorly.", "HSE06": 2.8, "r²SCAN+rVV10": 2.71, "rev-vdW-DF2": 2.43}, {"member": "Co_Hf–O_S", "note": "Its reservoir is a metal that HSE06 suits poorly. At the charge 0, r²SCAN+rVV10 has another shape or spin than HSE06, and rev-vdW-DF2 starts from that.", "HSE06": 3.15, "r²SCAN+rVV10": 3.59, "rev-vdW-DF2": 2.99}, {"member": "Zn_Hf–O_S", "HSE06": 3.08, "r²SCAN+rVV10": 3.05, "rev-vdW-DF2": 2.58}, {"member": "Zr_Hf–O_S", "HSE06": -2.3, "r²SCAN+rVV10": -2.52, "rev-vdW-DF2": -2.56}, {"member": "Nb_Hf–O_S", "HSE06": 0.15, "r²SCAN+rVV10": 0.01, "rev-vdW-DF2": -0.14}, {"member": "Mo_Hf–O_S", "HSE06": 1.98, "r²SCAN+rVV10": 1.83, "rev-vdW-DF2": 1.7}, {"member": "Ta_Hf–O_S", "HSE06": 0.17, "r²SCAN+rVV10": 0.0, "rev-vdW-DF2": -0.26}, {"member": "W_Hf–O_S", "HSE06": 2.5, "r²SCAN+rVV10": 2.34, "rev-vdW-DF2": 2.01}, {"member": "Re_Hf–O_S", "note": "Its reservoir is a metal that HSE06 suits poorly.", "HSE06": 2.81, "r²SCAN+rVV10": 2.82, "rev-vdW-DF2": 2.7}], "agreement": {"margin": 0.1, "all methods": {"on_each_member's_sign": {"agree": 12, "disagree": 2}, "on_each_pair's_order": {"agree": 85, "disagree": 1, "too_close_to_tell": 5}}, "r²SCAN+rVV10 against HSE06": {"on_each_member's_sign": {"agree": 12, "disagree": 0, "too_close_to_tell": 2}, "on_each_pair's_order": {"agree": 86, "disagree": 0, "too_close_to_tell": 5}, "mean_difference": -0.119, "mean_absolute_difference_as_percent_of_the_mean_size": 9.5, "mean_absolute_difference_in_changes_between_members_as_percent_of_their_mean_size": 11.6}, "rev-vdW-DF2 against HSE06": {"on_each_member's_sign": {"agree": 12, "disagree": 2}, "on_each_pair's_order": {"agree": 85, "disagree": 1, "too_close_to_tell": 5}, "mean_difference": -0.349, "mean_absolute_difference_as_percent_of_the_mean_size": 16.6, "mean_absolute_difference_in_changes_between_members_as_percent_of_their_mean_size": 9.9}}}, {"quantity": "the (+1/0) level, in eV above the middle of each method's own gap", "methods_and_checks": ["Plane-wave DFT, of single defects or pairs in free-standing monolayers, in cells of 72 to 252 sites at Γ, with no spin–orbit coupling. Each charge's lowest shape and spin was searched for, and charged cells are corrected to a lone defect. HSE06, r²SCAN+rVV10 and rev-vdW-DF2 are relaxed on their own lattices. The screened hybrid, whose exact exchange follows the sheet's screening, is a single point on HSE06's structure. X_Y is X on a site of Y, v a vacancy, ad an adatom and i an interstitial. The levels missed their lab check, by about 15% of the gap against 12 that were measured on substrates, and ordered those no better than chance. HSE06's type of doping was right in 24 of 26 cases. No formation energy was checked against a measurement."], "members": [{"member": "v_Hf–O_S", "note": "HSE06's gap is 2.18 eV. In HSE06 the charge +1 is never the lowest (negative U).", "HSE06": -1.08, "screened hybrid": -1.08, "r²SCAN+rVV10": -0.98, "rev-vdW-DF2": -0.88}, {"member": "Ti_Hf–O_S", "note": "No such level was found in or near the gap, though a (+2/0) level was."}, {"member": "V_Hf–O_S", "note": "HSE06's gap is 2.18 eV.", "HSE06": -0.98, "screened hybrid": -0.88, "r²SCAN+rVV10": -0.63, "rev-vdW-DF2": -0.34}, {"member": "Cr_Hf–O_S", "note": "HSE06's gap is 2.18 eV. A carrier spreads over the cell at one of the two charges, so this value depends on the cell's size. In r²SCAN+rVV10 it moves by +0.05 eV from Γ to the zone's boundary. At the charge +1 the carrier is lower when spread over the cell in r²SCAN+rVV10, where a higher state that holds it is counted. In HSE06 the charge 0 is never the lowest (negative U).", "HSE06": -0.73, "screened hybrid": -0.9, "r²SCAN+rVV10": -1.25, "rev-vdW-DF2": -1.28}, {"member": "Mn_Hf–O_S", "note": "HSE06's gap is 2.18 eV. In the screened hybrid the perfect sheet's own level for trapped holes is deeper than this one or within 0.2 eV of it, so in this step the defect holds them little better, if at all. In the screened hybrid the charge +1 is never the lowest (negative U).", "HSE06": -1.15, "screened hybrid": -1.38}, {"member": "Fe_Hf–O_S", "note": "HSE06's gap is 2.18 eV. At the charge +1 the carrier is lower when spread over the cell in r²SCAN+rVV10, where a higher state that holds it is counted.", "HSE06": -0.67, "screened hybrid": -0.87, "r²SCAN+rVV10": -1.15, "rev-vdW-DF2": -1.23}, {"member": "Co_Hf–O_S", "note": "HSE06's gap is 2.18 eV. At the charge 0, r²SCAN+rVV10 has another shape or spin than HSE06, and rev-vdW-DF2 starts from that.", "HSE06": -0.95, "screened hybrid": -0.86, "r²SCAN+rVV10": -0.86, "rev-vdW-DF2": -1.0}, {"member": "Zn_Hf–O_S", "note": "HSE06's gap is 2.18 eV. In HSE06 and the screened hybrid the perfect sheet's own level for trapped holes is deeper than this one or within 0.2 eV of it, so in this step the defect holds them little better, if at all. At the charge +1 the carrier is lower when spread over the cell in r²SCAN+rVV10, where a higher state that holds it is counted. In HSE06 the charge +1 is never the lowest (negative U).", "HSE06": -1.27, "screened hybrid": -1.31, "r²SCAN+rVV10": -1.29}, {"member": "Zr_Hf–O_S", "note": "No such level was found in or near the gap."}, {"member": "Nb_Hf–O_S", "note": "HSE06's gap is 2.18 eV.", "HSE06": -0.12, "screened hybrid": -0.14, "r²SCAN+rVV10": -0.06, "rev-vdW-DF2": 0.01}, {"member": "Mo_Hf–O_S", "note": "HSE06's gap is 2.18 eV.", "HSE06": -0.53, "screened hybrid": -0.54, "r²SCAN+rVV10": -0.48, "rev-vdW-DF2": -0.24}, {"member": "Ta_Hf–O_S", "note": "HSE06's gap is 2.18 eV.", "HSE06": 0.35, "screened hybrid": 0.32, "r²SCAN+rVV10": 0.3, "rev-vdW-DF2": 0.24}, {"member": "W_Hf–O_S", "note": "HSE06's gap is 2.18 eV.", "HSE06": -0.2, "screened hybrid": -0.23, "r²SCAN+rVV10": -0.18, "rev-vdW-DF2": -0.09}, {"member": "Re_Hf–O_S", "note": "HSE06's gap is 2.18 eV.", "HSE06": -0.89, "screened hybrid": -0.89, "r²SCAN+rVV10": -0.79, "rev-vdW-DF2": -0.51}], "agreement": {"margin": 0.1, "all methods": {"on_each_member's_sign": {"agree": 10, "disagree": 0, "too_close_to_tell": 2}, "on_each_pair's_order": {"agree": 47, "disagree": 9, "too_close_to_tell": 10}}, "screened hybrid against HSE06": {"on_each_member's_sign": {"agree": 12, "disagree": 0}, "on_each_pair's_order": {"agree": 52, "disagree": 0, "too_close_to_tell": 14}, "mean_difference": -0.045, "mean_absolute_difference_as_percent_of_the_mean_size": 10.3, "mean_absolute_difference_in_changes_between_members_as_percent_of_their_mean_size": 21.1}, "r²SCAN+rVV10 against HSE06": {"on_each_member's_sign": {"agree": 10, "disagree": 0, "too_close_to_tell": 1}, "on_each_pair's_order": {"agree": 40, "disagree": 8, "too_close_to_tell": 7}, "mean_difference": -0.0273, "mean_absolute_difference_as_percent_of_the_mean_size": 23.7, "mean_absolute_difference_in_changes_between_members_as_percent_of_their_mean_size": 48.1}, "rev-vdW-DF2 against HSE06": {"on_each_member's_sign": {"agree": 8, "disagree": 0, "too_close_to_tell": 2}, "on_each_pair's_order": {"agree": 29, "disagree": 9, "too_close_to_tell": 7}, "mean_difference": 0.048, "mean_absolute_difference_as_percent_of_the_mean_size": 46.5, "mean_absolute_difference_in_changes_between_members_as_percent_of_their_mean_size": 84.4}}}, {"quantity": "the (0/-1) level, in eV above the middle of each method's own gap", "methods_and_checks": ["Plane-wave DFT, of single defects or pairs in free-standing monolayers, in cells of 72 to 252 sites at Γ, with no spin–orbit coupling. Each charge's lowest shape and spin was searched for, and charged cells are corrected to a lone defect. HSE06, r²SCAN+rVV10 and rev-vdW-DF2 are relaxed on their own lattices. The screened hybrid, whose exact exchange follows the sheet's screening, is a single point on HSE06's structure. X_Y is X on a site of Y, v a vacancy, ad an adatom and i an interstitial. The levels missed their lab check, by about 15% of the gap against 12 that were measured on substrates, and ordered those no better than chance. HSE06's type of doping was right in 24 of 26 cases. No formation energy was checked against a measurement."], "members": [{"member": "v_Hf–O_S", "note": "HSE06's gap is 2.18 eV. In HSE06 the charge -1 is never the lowest (negative U).", "HSE06": 0.78, "screened hybrid": 0.62, "r²SCAN+rVV10": 0.5, "rev-vdW-DF2": 0.47}, {"member": "Ti_Hf–O_S", "note": "HSE06's gap is 2.18 eV.", "HSE06": 0.46, "screened hybrid": 0.5, "r²SCAN+rVV10": 0.62, "rev-vdW-DF2": 0.64}, {"member": "V_Hf–O_S", "note": "HSE06's gap is 2.18 eV.", "HSE06": -0.43, "screened hybrid": -0.39, "r²SCAN+rVV10": -0.18, "rev-vdW-DF2": 0.16}, {"member": "Cr_Hf–O_S", "note": "HSE06's gap is 2.18 eV. A carrier spreads over the cell, so this is a shallow, band-like level whose depth is mostly set by the cell's size, above all in the screened hybrid. In r²SCAN+rVV10 it moves by -0.13 eV from Γ to the zone's boundary. In HSE06 the charge 0 is never the lowest (negative U).", "HSE06": -0.85, "screened hybrid": -0.87, "r²SCAN+rVV10": -0.61, "rev-vdW-DF2": -0.4}, {"member": "Mn_Hf–O_S", "note": "HSE06's gap is 2.18 eV.", "HSE06": -0.53, "screened hybrid": -0.46, "r²SCAN+rVV10": -0.21, "rev-vdW-DF2": 0.01}, {"member": "Fe_Hf–O_S", "note": "HSE06's gap is 2.18 eV.", "HSE06": -0.47, "screened hybrid": -0.41, "r²SCAN+rVV10": -0.17, "rev-vdW-DF2": 0.18}, {"member": "Co_Hf–O_S", "note": "HSE06's gap is 2.18 eV. At the charge 0, r²SCAN+rVV10 has another shape or spin than HSE06, and rev-vdW-DF2 starts from that.", "HSE06": -0.31, "screened hybrid": -0.53, "r²SCAN+rVV10": -0.52, "rev-vdW-DF2": -0.11}, {"member": "Zn_Hf–O_S", "note": "HSE06's gap is 2.18 eV. In rev-vdW-DF2 a carrier spreads over the cell, unlike in HSE06. In HSE06 the charge -1 is never the lowest (negative U).", "HSE06": 0.32, "screened hybrid": 0.17, "r²SCAN+rVV10": 0.04, "rev-vdW-DF2": -0.06}, {"member": "Zr_Hf–O_S", "note": "No such level was found in or near the gap."}, {"member": "Nb_Hf–O_S", "note": "HSE06's gap is 2.18 eV.", "HSE06": 0.72, "screened hybrid": 0.67, "r²SCAN+rVV10": 0.66, "rev-vdW-DF2": 0.61}, {"member": "Mo_Hf–O_S", "note": "HSE06's gap is 2.18 eV.", "HSE06": -0.08, "screened hybrid": -0.14, "r²SCAN+rVV10": -0.06, "rev-vdW-DF2": 0.1}, {"member": "Ta_Hf–O_S", "note": "HSE06's gap is 2.18 eV.", "HSE06": 1.11, "screened hybrid": 1.09, "r²SCAN+rVV10": 0.94}, {"member": "W_Hf–O_S", "note": "HSE06's gap is 2.18 eV.", "HSE06": 0.44, "screened hybrid": 0.38, "r²SCAN+rVV10": 0.39, "rev-vdW-DF2": 0.39}, {"member": "Re_Hf–O_S", "note": "HSE06's gap is 2.18 eV.", "HSE06": 0.82, "screened hybrid": 0.81, "r²SCAN+rVV10": 0.71, "rev-vdW-DF2": 0.46}], "agreement": {"margin": 0.1, "all methods": {"on_each_member's_sign": {"agree": 8, "disagree": 2, "too_close_to_tell": 3}, "on_each_pair's_order": {"agree": 54, "disagree": 9, "too_close_to_tell": 15}}, "screened hybrid against HSE06": {"on_each_member's_sign": {"agree": 12, "disagree": 0, "too_close_to_tell": 1}, "on_each_pair's_order": {"agree": 68, "disagree": 2, "too_close_to_tell": 8}, "mean_difference": -0.0415, "mean_absolute_difference_as_percent_of_the_mean_size": 13.1, "mean_absolute_difference_in_changes_between_members_as_percent_of_their_mean_size": 13.9}, "r²SCAN+rVV10 against HSE06": {"on_each_member's_sign": {"agree": 11, "disagree": 0, "too_close_to_tell": 2}, "on_each_pair's_order": {"agree": 63, "disagree": 4, "too_close_to_tell": 11}, "mean_difference": 0.01, "mean_absolute_difference_as_percent_of_the_mean_size": 33.5, "mean_absolute_difference_in_changes_between_members_as_percent_of_their_mean_size": 35.1}, "rev-vdW-DF2 against HSE06": {"on_each_member's_sign": {"agree": 7, "disagree": 2, "too_close_to_tell": 3}, "on_each_pair's_order": {"agree": 43, "disagree": 8, "too_close_to_tell": 15}, "mean_difference": 0.132, "mean_absolute_difference_as_percent_of_the_mean_size": 64.4, "mean_absolute_difference_in_changes_between_members_as_percent_of_their_mean_size": 64.4}}}]}